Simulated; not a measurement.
{"material": "amorphous SiO₂/largely crystalline HfO₂ with an oxide layer of 75% Zr and 25% Na", "family": "dipole layers between amorphous silica and largely crystalline hafnia", "design": {"dopant": "Zr", "codopant": "Na", "share": 25}, "added_cations_1e14_per_cm2": {"Na": 1.81, "Zr": 5.44}, "method": "Learned potentials made this structure. NEP89 quenched the two films, and PET-MAD relaxed them, and then, with every mass set to 25 u, melted the middle of the stack at 5000 K, held it at 3200 K for 4.5 ps, cooled it to 1400 K in 9 ps and then to 100 K, and relaxed it. r²SCAN at 500 eV (PAW, Γ point, dipole correction) then relaxed it for up to 12 steps, towards 0.12 eV/Å. Atoms tagged 0 stayed where the potentials put them, and those tagged 2 moved as one body. The undoped stacks' and crystalline oxides' values were calculated beforehand in the DFT code, with the same PAW files. A threshold shift is the vacuum step of a blank, which is the same stack with a layer of HfO₂, less this stack's.", "check_against_measurements": "This method missed its check: for six elements, differences between mean shifts were 0.32 V off, where 0.25 was allowed and predicting no change gives 0.44. That supports a large change's direction, and not its size. The other quantities are unchecked. No measured shift was compared for Na. No measured shift was compared for Zr.", "limits": "There is no silicon channel, gate metal or fixed charge, and the layer was put at the interface by hand. The potentials have no explicit long-range electrostatics. PET-MAD's energies favour large dipoles more than r²SCAN's do, so it probably exaggerates differences between layers. The slab's free faces can set its gap. The melt's height is fixed by an assumed volume for each oxide, which the added thickness mostly repeats.", "note": "This is one small glass. Its step scatters from glass to glass by 0.6 to 1.2 V, depending on the layer, so only the mean of many is a prediction. A state's shares are as the DFT code divides it among the atoms, and another division would give other shares.", "zero_of_the_shifts": "The blank only adds HfO₂ to HfO₂, which should shift nothing, yet its vacuum step lies 0.26 ± 0.05 V from that of the stack with no layer, for an unknown cause. So the zero of these shifts is unsure by about that much, and those from the blank were mostly more negative than the measured ones.", "threshold_shift_of_all_cells_V": {"mean": -0.462, "standard_error": 0.076, "cells": 128, "mean_from_the_stack_with_no_layer": -0.198}, "r2SCAN": {"vacuum_step_hafnia_less_silica_eV": -1.826, "slab_gap_eV": 3.932, "highest_filled_state_shares": {"O": 0.95, "Si": 0.01, "Hf": 0.01, "Zr": 0.02, "Na": 0.0}, "lowest_empty_state_shares": {"O": 0.39, "Si": 0.0, "Hf": 0.58, "Zr": 0.03, "Na": 0.0}, "threshold_shift_V": 0.861, "largest_force_left_eV_per_angstrom": 0.063, "dopants": {"Na": {"effective_coordination_number": 4.45, "oxygen_bond_angstrom": 2.352, "share_of_its_oxygens_on_Si": 0.67, "share_of_its_oxygens_on_Hf": 0.56}, "Zr": {"effective_coordination_number": 5.42, "oxygen_bond_angstrom": 2.091, "share_of_its_oxygens_on_Si": 0.43, "share_of_its_oxygens_on_Hf": 0.61}}, "Si_O_Si_bridges": 39, "oxygens_on_one_Si": 18, "O_O_bonds": 0}, "HSE06_on_that_structure": {"vacuum_step_hafnia_less_silica_eV": -1.971, "slab_gap_eV": 4.969}, "structure_from_the_learned_potentials": {"cell_angstrom": [10.5, 10.5, 29.0], "elements": "O Si Si Si O O O Si O O O O O O O Si O O Si Si O O Si O O Si O O Si O Si O Si O Si O O O Si O O O O O Si Si O O O Si O O O O Si O O Si O O O O O Si O Si O Si Si Si O O O O Hf O O O Hf Hf O Hf O Hf Hf O O Hf O O O O Hf O O O O Hf Hf O O O Hf O O Hf O O O O Hf O Hf Hf O O Hf Hf Hf O O O O O O O O O Hf O O Hf Hf Hf Hf O O O O Hf O O O O Zr Zr O O O O O O Zr O O Zr O Na O Na O O Zr Zr O", "tags": "000101011001010100111011011100010111100000010000100101010111101011000101121212111112222212121112122222221121222112121211212212111121221211222111111111111111111111111", "positions_angstrom": [[7.743, 0.365, 5.674], [9.655, 6.299, 8.293], [7.18, 1.645, 6.549], [8.759, 5.93, 11.189], [1.966, 5.513, 5.876], [2.419, 3.286, 9.792], [10.245, 7.582, 7.508], [2.364, 9.486, 10.437], [2.614, 0.597, 10.705], [6.762, 8.245, 5.479], [7.498, 1.3, 8.127], [0.611, 2.011, 11.269], [8.402, 5.485, 7.642], [5.67, 7.309, 16.16], [0.429, 5.288, 8.214], [8.412, 3.033, 12.045], [3.124, 0.401, 6.9], [3.268, 7.054, 7.638], [0.347, 1.623, 12.833], [3.212, 5.435, 13.275], [9.395, 6.784, 12.46], [9.973, 4.476, 5.922], [4.34, 7.237, 11.208], [5.402, 7.686, 12.358], [5.882, 6.712, 7.467], [6.044, 4.216, 13.739], [7.125, 10.087, 10.245], [8.29, 1.54, 11.402], [1.796, 0.036, 7.77], [5.55, 1.588, 6.35], [4.544, 6.226, 8.225], [1.113, 8.877, 11.287], [3.195, 3.532, 8.317], [9.33, 6.595, 9.832], [9.188, 6.46, 16.145], [9.582, 2.754, 13.178], [9.316, 5.118, 15.244], [1.057, 1.199, 8.665], [6.973, 10.341, 8.676], [4.412, 6.795, 5.34], [4.245, 4.676, 7.842], [9.366, 8.758, 5.488], [4.045, 2.17, 8.425], [4.443, 4.278, 13.301], [7.913, 9.271, 6.068], [8.308, 4.665, 6.245], [7.144, 5.593, 5.441], [2.264, 9.379, 8.816], [7.217, 6.249, 11.46], [2.872, 6.86, 6.06], [5.365, 10.351, 8.318], [4.766, 6.534, 9.795], [7.734, 9.245, 7.717], [3.657, 8.659, 10.882], [6.051, 6.814, 5.855], [1.749, 4.876, 13.718], [7.751, 3.126, 6.219], [7.588, 0.079, 11.726], [8.335, 9.256, 12.361], [8.652, 7.709, 15.188], [8.967, 4.294, 11.181], [1.903, 3.441, 7.305], [6.975, 3.456, 12.664], [0.908, 4.65, 6.782], [3.279, 6.154, 11.828], [6.243, 0.145, 14.378], [0.64, 10.018, 6.799], [0.274, 8.526, 6.308], [4.538, 0.976, 7.468], [1.699, 1.823, 10.077], [1.712, 7.989, 5.67], [7.278, 0.835, 15.413], [1.261, 4.579, 16.299], [2.244, 5.89, 21.839], [10.096, 2.652, 19.575], [10.218, 2.395, 21.632], [7.719, 9.25, 18.495], [2.245, 9.391, 21.842], [5.459, 2.535, 19.527], [4.052, 6.089, 19.66], [3.693, 10.482, 18.856], [0.22, 5.984, 19.269], [0.965, 7.741, 14.39], [3.711, 9.389, 23.239], [6.375, 0.646, 22.137], [7.491, 2.397, 21.84], [4.963, 5.895, 21.655], [6.375, 7.644, 22.138], [1.01, 2.477, 18.123], [5.006, 0.643, 23.612], [9.173, 4.564, 19.153], [7.821, 4.146, 23.656], [9.497, 9.165, 19.51], [6.565, 4.078, 20.076], [3.382, 2.465, 16.56], [7.488, 9.396, 21.842], [5.787, 1.865, 17.666], [3.711, 2.389, 23.239], [8.968, 2.394, 23.22], [10.26, 7.645, 23.587], [7.82, 0.647, 23.655], [10.216, 5.894, 21.632], [3.71, 5.889, 23.237], [4.963, 9.395, 21.656], [3.758, 8.033, 19.429], [0.219, 0.94, 17.169], [2.563, 7.639, 23.655], [7.892, 6.592, 17.212], [2.563, 4.14, 23.655], [5.006, 7.641, 23.612], [1.131, 0.64, 22.12], [2.612, 7.991, 16.86], [2.178, 9.046, 18.413], [1.131, 4.139, 22.117], [6.155, 0.652, 20.07], [2.562, 0.639, 23.66], [0.282, 3.759, 14.79], [8.968, 5.893, 23.22], [7.483, 5.769, 19.131], [0.949, 4.148, 20.062], [10.261, 4.141, 23.588], [10.49, 9.474, 17.829], [10.258, 0.644, 23.588], [5.006, 4.143, 23.613], [6.299, 7.526, 20.065], [4.964, 2.396, 21.656], [6.567, 9.054, 14.529], [2.266, 5.827, 18.729], [5.51, 9.338, 19.345], [6.53, 5.713, 14.169], [2.246, 2.388, 21.841], [1.96, 6.538, 15.725], [1.13, 7.64, 22.117], [8.967, 9.394, 23.22], [7.108, 8.526, 16.545], [7.49, 5.895, 21.84], [0.932, 7.941, 19.839], [9.014, 7.154, 19.591], [7.821, 7.644, 23.654], [6.375, 4.145, 22.138], [10.216, 9.394, 21.632], [4.702, 0.385, 14.874], [5.502, 9.589, 17.31], [8.853, 1.736, 18.177], [2.592, 3.86, 17.712], [5.697, 5.361, 16.381], [10.497, 6.614, 17.129], [3.497, 6.546, 14.405], [3.891, 3.758, 19.328], [0.176, 0.621, 19.847], [9.836, 2.225, 15.858], [3.739, 5.14, 16.556], [4.109, 0.669, 16.892], [6.404, 0.486, 12.789], [5.505, 5.849, 18.411], [10.485, 8.584, 12.895], [2.06, 0.134, 16.898], [3.567, 2.304, 14.186], [6.119, 3.467, 15.178], [4.298, 8.512, 14.604], [7.156, 4.212, 17.446], [1.39, 2.213, 13.898], [7.597, 2.429, 16.676], [7.242, 7.411, 13.124], [0.01, 0.103, 13.178]]}, "structure_after_r2SCAN": {"cell_angstrom": [10.5, 10.5, 29.0], "elements": "O Si Si Si O O O Si O O O O O O O Si O O Si Si O O Si O O Si O O Si O Si O Si O Si O O O Si O O O O O Si Si O O O Si O O O O Si O O Si O O O O O Si O Si O Si Si Si O O O O Hf O O O Hf Hf O Hf O Hf Hf O O Hf O O O O Hf O O O O Hf Hf O O O Hf O O Hf O O O O Hf O Hf Hf O O Hf Hf Hf O O O O O O O O O Hf O O Hf Hf Hf Hf O O O O Hf O O O O Zr Zr O O O O O O Zr O O Zr O Na O Na O O Zr Zr O", "tags": "000101011001010100111011011100010111100000010000100101010111101011000101121212111112222212121112122222221121222112121211212212111121221211222111111111111111111111111", "positions_angstrom": [[7.743, 0.365, 5.674], [9.655, 6.299, 8.293], [7.18, 1.645, 6.549], [8.87, 6.017, 11.158], [1.966, 5.513, 5.876], [2.422, 3.314, 9.786], [10.245, 7.582, 7.508], [2.437, 9.554, 10.423], [2.721, 0.661, 10.633], [6.762, 8.245, 5.479], [7.498, 1.3, 8.127], [0.698, 1.986, 11.306], [8.402, 5.485, 7.642], [5.858, 7.511, 15.919], [0.429, 5.288, 8.214], [8.556, 3.116, 11.922], [3.124, 0.401, 6.9], [3.268, 7.054, 7.638], [0.416, 1.684, 12.885], [3.333, 5.587, 13.165], [9.482, 6.893, 12.412], [9.973, 4.476, 5.922], [4.402, 7.345, 11.129], [5.487, 7.765, 12.262], [5.882, 6.712, 7.467], [6.19, 4.365, 13.543], [7.154, 10.124, 10.233], [8.451, 1.634, 11.248], [1.796, 0.036, 7.77], [5.55, 1.588, 6.35], [4.544, 6.226, 8.225], [1.232, 9.0, 11.365], [3.195, 3.532, 8.317], [9.394, 6.7, 9.805], [9.406, 6.772, 15.9], [9.66, 2.84, 13.116], [9.497, 5.408, 15.037], [1.057, 1.199, 8.665], [6.973, 10.341, 8.676], [4.412, 6.795, 5.34], [4.245, 4.676, 7.842], [9.366, 8.758, 5.488], [4.045, 2.17, 8.425], [4.603, 4.479, 13.092], [7.913, 9.271, 6.068], [8.308, 4.665, 6.245], [7.144, 5.593, 5.441], [2.264, 9.379, 8.816], [7.32, 6.323, 11.39], [2.872, 6.86, 6.06], [5.365, 10.351, 8.318], [4.822, 6.557, 9.772], [7.734, 9.245, 7.717], [3.783, 8.782, 10.79], [6.051, 6.814, 5.855], [1.928, 4.895, 13.558], [7.751, 3.126, 6.219], [7.72, 0.206, 11.629], [8.457, 9.393, 12.271], [8.878, 8.026, 14.935], [9.143, 4.395, 11.107], [1.903, 3.441, 7.305], [7.108, 3.573, 12.487], [0.908, 4.65, 6.782], [3.277, 6.343, 11.748], [6.354, 0.359, 14.217], [0.64, 10.018, 6.799], [0.274, 8.526, 6.308], [4.538, 0.976, 7.468], [1.731, 1.839, 10.061], [1.712, 7.989, 5.67], [7.422, 0.975, 15.272], [1.372, 4.768, 16.199], [2.463, 6.166, 21.552], [10.237, 2.915, 19.295], [10.436, 2.671, 21.345], [7.859, 9.524, 18.262], [2.464, 9.667, 21.555], [5.648, 2.822, 19.254], [4.249, 6.375, 19.389], [3.89, 10.788, 18.665], [0.402, 6.266, 19.004], [1.136, 7.779, 14.351], [3.93, 9.665, 22.952], [6.594, 0.922, 21.85], [7.709, 2.674, 21.553], [5.182, 6.172, 21.368], [6.594, 7.92, 21.85], [1.118, 2.683, 17.864], [5.225, 0.919, 23.325], [9.374, 4.838, 18.888], [8.04, 4.422, 23.369], [9.642, 9.436, 19.257], [6.788, 4.338, 19.795], [3.552, 2.742, 16.49], [7.707, 9.672, 21.555], [5.963, 2.101, 17.432], [3.93, 2.665, 22.952], [9.186, 2.671, 22.933], [10.479, 7.921, 23.3], [8.038, 0.923, 23.368], [10.435, 6.17, 21.345], [3.929, 6.166, 22.95], [5.181, 9.671, 21.369], [3.938, 8.319, 19.218], [0.334, 1.138, 16.917], [2.782, 7.915, 23.368], [8.126, 6.904, 16.969], [2.782, 4.416, 23.368], [5.225, 7.917, 23.325], [1.35, 0.916, 21.833], [2.842, 8.338, 16.693], [2.366, 9.365, 18.247], [1.35, 4.416, 21.83], [6.368, 0.944, 19.806], [2.781, 0.915, 23.373], [0.421, 4.01, 14.654], [9.186, 6.17, 22.932], [7.678, 6.045, 18.843], [1.196, 4.398, 19.73], [10.48, 4.417, 23.301], [10.592, 9.697, 17.555], [10.477, 0.92, 23.301], [5.225, 4.419, 23.326], [6.493, 7.796, 19.793], [5.182, 2.672, 21.369], [6.637, 9.259, 14.326], [2.441, 6.148, 18.411], [5.709, 9.625, 19.101], [6.701, 5.841, 14.026], [2.464, 2.664, 21.554], [2.212, 6.727, 15.784], [1.349, 7.917, 21.83], [9.186, 9.67, 22.933], [7.243, 8.788, 16.308], [7.709, 6.171, 21.553], [1.12, 8.21, 19.594], [9.204, 7.43, 19.34], [8.04, 7.92, 23.367], [6.594, 4.421, 21.851], [10.435, 9.67, 21.345], [4.815, 0.646, 14.678], [5.629, 9.809, 17.074], [8.968, 1.977, 18.008], [2.67, 4.066, 17.656], [5.801, 5.567, 16.135], [10.701, 6.892, 16.918], [3.644, 6.668, 14.314], [4.097, 4.095, 19.164], [0.405, 0.848, 19.542], [9.864, 2.506, 15.718], [3.857, 5.348, 16.442], [4.262, 0.934, 16.684], [6.544, 0.708, 12.647], [5.701, 6.136, 18.156], [10.576, 8.666, 12.963], [2.205, 0.418, 16.731], [3.647, 2.579, 14.029], [6.221, 3.603, 14.977], [4.367, 8.708, 14.378], [7.313, 4.488, 17.172], [1.456, 2.301, 13.942], [7.76, 2.67, 16.429], [7.34, 7.57, 12.982], [0.071, 0.188, 13.318]]}, "run_times": ["melt and quench of 2 cells with the learned potential PET-MAD, 64 runs (165 atoms): 2,110 to 6,546 s each on 4 vCPUs (AMD EPYC, Intel Xeon).", "r²SCAN relaxation, 128 runs (165 atoms): 109 to 1,124 s each on 16 vCPUs (AMD EPYC, Intel Xeon).", "HSE06 single point, 4 runs (165 atoms): 453 to 757 s each on 16 vCPUs (AMD EPYC)."]}